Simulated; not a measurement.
{"formula": "CaYPS", "space_group": "R3m", "property": "spin–orbit splittings at the band edges", "method": {"name": "r²SCAN with spin–orbit coupling", "program": "dft", "known_error": "In our tests on 11 semiconductors with no atom heavier than tellurium, r²SCAN's split-off energies were typically 5% under the measured ones (in Carrier and Wei, arXiv:cond-mat/0403409), while its gaps are usually too narrow, and its spin splittings have had only one test against measurement (Sakano et al., arXiv:1205.3005)."}, "notes": ["The bands, and so the gap, were made self-consistent with spin–orbit coupling, with no atom moved.", "Coordinates of k are in the reciprocal axes of the conventional cell."], "values": {"r²SCAN_gap_without_the_coupling_eV": 0.89, "r²SCAN_gap_with_the_coupling_eV": 0.87, "valence_top_at": "Γ", "conduction_bottom_at": "zone-boundary point k = (0, 0.5, 1)", "valence_spin_splitting_meV": 0, "valence_spin_splitting_coefficient_α_eV_Å": "under 0.05", "conduction_spin_splitting_meV": 0, "conduction_spin_splitting_coefficient_α_eV_Å": 0.06}, "structure": {"cell": {"a": 4.033, "c": 19.886}, "sites": [["Ca", "3a", 0, 0, 0], ["Y", "3a", 0, 0, 0.4943], ["P", "3a", 0, 0, 0.7523], ["S", "3a", 0, 0, 0.2453]], "relaxed_in": "r²SCAN", "starting_structure": "a calculated one from the Alexandria database"}, "ground_state": {"method": "r²SCAN", "program": "dft", "energy_above_hull_meV_per_atom": 84, "magnetic_order": "none"}, "notes_on_the_results": {"notes": ["Without the coupling, neither edge is a threefold level that lies clear of the other bands, so no split-off energy is given.", "Spins at the valence edge: the band's two branches lie within 1 meV of each other. Near Γ they have no splitting that is linear in k, or one with a coefficient under 0.05 eV Å.", "Spins at the conduction edge: the band's two branches lie within 1 meV of each other. Near the zone-boundary point k = (0, 0.5, 1) they part by 2αk, with a linear coefficient α of 0.06 eV Å along [1 0 0] and next to nothing across it. The spins keep mostly to one axis, roughly along [1 3 −1]. Their component along it makes up 99% of their squared length, with each direction of k weighted by its splitting squared. The points that are equivalent to it, or nearly, have other axes, and over them all the share is 34%. Rashba's pattern makes up 55% of the spins' squared length, with the same weights.", "The remaining notes are on the crystal's structure and ground state.", "At its size, the gap in r²SCAN is typically 20 to 40% too narrow, by our tests, and can be under half the real one."]}, "run_times": {"this_property": ["r²SCAN+SOC single point with band energies (4 atoms, 196 k-points, with a search for the band edges over many further k-points): 9 s on 16 vCPUs (AMD EPYC)."]}}